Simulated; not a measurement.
{"formula": "Ca2FeSbO6", "space_group": "P2_1/c", "property": "surface energy and band edges", "of": {"face": "(0 0 1)", "terminations": ["Ca2O2, with 2 O at 1.57 Å beneath it as cut", "2 O, with FeSb at 0.37 Å beneath it as cut"]}, "method": {"name": "r²SCAN+U (U = 2.5 eV on Fe) on a slab, with HSE06 for the band edges that are marked so", "program": "dft", "known_error": "Magnets with a gap are untested, and on ten faces of other crystals ionisation energies were on average 0.8 eV too low in r²SCAN and 0.4 eV off in HSE06, and up to 1.7 and 1.1 too low. No slab in those tests had a U."}, "notes": ["The slab was started in the crystal's magnetic order, and no other was tried at the face.", "The band edges are the crystal's own, and leave out the face's states in the gap, which either side may hold.", "The moments are sizes, for each element's outermost atoms, however deep those lie. Each is within a sphere whose radius is about 0.4 of its atom's shortest bond, so a change in that bond at the face changes the value by that alone.", "The cut breaks 19.9 Ca–O (2.35 to 2.73 Å), 3.3 Fe–O (2.02 Å) and 3.3 Sb–O (1.98 Å) bonds per nm², for the two new faces together.", "The slab's two sides differ, so its energy and stress are their means, and any pair of numbers is in the order of the terminations.", "With a U, the d or f electrons at a face may have several states, and no other was sought.", "The slab is bare and stoichiometric. A learned potential (PET-OMat) chose its cut and starting positions, from which r²SCAN+U relaxed it, with its middle held. A reconstruction may have been missed.", "The values leave out spin–orbit coupling.", "The remaining notes are on the crystal's structure and ground state.", "In our tests on oxides, the gap in r²SCAN with a U missed measured ones by 0.5 eV on average, and was about as often too wide as too narrow.", "r²SCAN+U can choose the wrong magnetic order, or give one to a crystal that really has none."], "values": {"mean_surface_energy_J_per_m2": 1.38, "ionisation_energy_eV": [4.42, 6.44], "electron_affinity_eV": [1.88, 3.89], "ionisation_energy_hse06_eV": [5.02, 7.01], "electron_affinity_hse06_eV": [1.52, 3.5], "filled_surface_states_above_valence_top_eV": 0.25, "empty_surface_states_below_conduction_bottom_eV": 0.44, "mean_tensile_surface_stress_averaged_over_directions_N_per_m": 1.4, "outer_atoms_move_out_from_slab_middle_A": [{"O": 0.0, "Ca": -0.2}, {"O": -0.05}], "moment_within_spheres_of_topmost_atoms_μB": [{"Fe": 3.92}, {"Fe": 3.85}], "their_moment_within_spheres_in_the_crystal_μB": [{"Fe": 4.02}, {"Fe": 4.02}]}, "structure": {"cell": {"a": 5.429, "b": 5.559, "c": 9.442, "beta": 124.93}, "sites": [["Ca", "4e", 0.2373, 0.0496, 0.7494], ["Fe", "2a", 0, 0, 0], ["Sb", "2d", 0.5, 0, 0.5], ["O", "4e", 0.1593, 0.2024, 0.4534], ["O", "4e", 0.2522, 0.7082, 0.4518], ["O", "4e", 0.3433, 0.0284, 0.2525]], "relaxed_in": "r²SCAN+U (U = 2.5 eV on Fe)", "starting_structure": "a calculated one from the Materials Project", "slab": {"atoms": 120, "thickness_A": 23.2, "surface_cell": {"a": 7.77, "b": 7.77, "gamma": 91.4}}}, "ground_state": {"method": "r²SCAN+U", "program": "dft", "energy_above_hull_meV_per_atom": 0, "magnetic_order": "antiferromagnetic"}, "run_times": {"this_property": ["The learned potential PET-OMat, first guess at the structure, which DFT may not use (40 atoms): 11 s on 4 vCPUs (AMD EPYC).", "The learned potential PET-OMat, screening and relaxations of candidate slabs, 5 runs: from 87 s (at most 96 atoms, 1 face) to 15 min (at most 200 atoms, 8 faces) on 16 vCPUs (AMD EPYC), summing to 27 min.", "r²SCAN+U relaxation in a fixed cell, 6 runs (spin-polarised, cell with vacuum): from 73 s (80 atoms, 6 k-points, 5 steps) to 4.5 min (120 atoms, 9 k-points, 5 steps) on 16 vCPUs (AMD EPYC), summing to 16 min.", "r²SCAN+U single point, 13 runs (spin-polarised): from 18 s (40 atoms, 30 k-points) to 2.3 min (120 atoms, 9 k-points, cell with vacuum) on 16 vCPUs (AMD EPYC), summing to 14 min.", "r²SCAN+U single point with band energies, 4 runs (spin-polarised): from 16 s (40 atoms, 16 k-points, bands at 1 k-point) to 8.1 min (120 atoms, 6 k-points, bands at 17 k-points, cell with vacuum) on 16 vCPUs (AMD EPYC), summing to 22 min.", "HSE06 single point (40 atoms, 16 k-points, spin-polarised): 48 s on 32 vCPUs (AMD EPYC).", "HSE06 single point, 3 runs (80 atoms, 4 k-points, spin-polarised, cell with vacuum): 3.4 to 5.2 min each on 16 vCPUs (AMD EPYC), summing to 13 min.", "Together these used 25 vCPU-hours.", "These runs were for 3 cuts of its faces together."]}}